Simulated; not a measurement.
{"formula": "BaCrSi4O10", "space_group": "P4/ncc", "property": "effective masses", "method": {"name": "r²SCAN+U without spin–orbit coupling or phonons, as the bare bands' conductivity masses, averaged over each edge's carriers at 300 K", "program": "The DFT code and BoltzTraP2 26.3.1"}, "notes": ["A carrier's mass is the harmonic mean over directions.", "The distance to the next band is the least at one k-point, among the states within 0.1 eV of the edge.", "The moments are held in their order, which a real crystal may have lost at 300 K. Another order, even of nearly the same energy, can halve or double a heavy mass.", "Values are capped at 50 mₑ. A heavier mass is only rough, and the interpolation's noise can make it far too light.", "These masses can depend strongly on the U, and with the same U two codes differed by a quarter in one of our tests. Real carriers in such a crystal may hop as small polarons, which are left out.", "The remaining notes are on the crystal's structure and ground state.", "In our tests on oxides, the gap in r²SCAN with a U missed measured ones by 0.5 eV on average, and was about as often too wide as too narrow.", "r²SCAN+U can choose the wrong magnetic order, or give one to a crystal that really has none."], "caution": "Some of these results are doubtful; see the notes after them.", "values": {"electron_mass_mₑ": 0.69, "electron_masses_by_direction_mₑ": {"in the ab plane": 0.7, "along c": 0.65}, "electron_density_of_states_mass_mₑ": 0.67, "effective_density_of_conduction_states_at_300_K_per_cm3": 1.4e+19, "conduction_bottom_at": "Γ", "distance_to_the_next_conduction_band_of_its_spin_eV": 0.29, "hole_mass_mₑ": "over 50", "hole_masses_by_direction_mₑ": {"in the ab plane": 34, "along c": "over 50"}, "hole_density_of_states_mass_mₑ": 17, "effective_density_of_valence_states_at_300_K_per_cm3": 1.7e+21, "valence_top_at": "Γ", "distance_to_the_next_valence_band_of_its_spin_eV": 0.0}, "structure": {"origin_choice": 2, "cell": {"a": 7.546, "c": 16.19}, "sites": [["Ba", "4b", 0.75, 0.25, 0], ["Cr", "4c", 0.25, 0.25, 0.0924], ["Si", "16g", 0.0174, 0.0664, 0.3456], ["O", "8f", 0.5285, 0.4715, 0.25], ["O", "16g", 0.0035, 0.2206, 0.8631], ["O", "16g", 0.0235, 0.1139, 0.0903]], "relaxed_in": "r²SCAN+U (U = 1 eV on Cr)", "starting_structure": "a measured one from the Crystallography Open Database"}, "ground_state": {"method": "r²SCAN+U", "program": "dft", "energy_above_hull_meV_per_atom": 6, "magnetic_order": "antiferromagnetic", "kind_of_order_is_decided_in_this_method": false}, "notes_on_the_results": {"notes": ["Holes, whose edge lies at Γ: 34.4 mₑ in the ab plane and 5000 along c, with a harmonic mean of 51. Their density-of-states mass, with all bands and valleys, is 16.8 mₑ. Two bands of one spin meet at the edge.", "The remaining notes are on the crystal's structure and ground state.", "The magnetic order is undecided, since the lowest states are too close to rank with confidence.", "The gap depends on the order: in r²SCAN+U and on the same k-points, another state, with a net moment of 4.0 μB per formula unit, has a gap that is 0.21 eV narrower."], "on_the_method": {"known_error": "We have no test on magnets or on bands as narrow as its holes', whose masses depend strongly on the functional and the U, and whose real carriers often hop as small polarons."}}, "run_times": {"this_property": ["r²SCAN+U single point with band energies, 7 runs (64 atoms, 75 k-points, spin-polarised): from 92 s (bands at 1 k-point) to 13 min (bands at 320 k-points) on 16 vCPUs (AMD EPYC), summing to 36 min.", "BoltzTraP2, band interpolation and Boltzmann transport (64 atoms, 20 bands, 145 irreducible k-points): 10 s on 4 vCPUs (AMD EPYC).", "Together these used 9.5 vCPU-hours."]}}